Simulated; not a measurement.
{"formula": "NaAlP2S6", "space_group": "Fdd2", "property": "surface energy and band edges", "of": {"face": "(0 1 1)", "terminations": ["half a plane of S, with Na at 0.63 Å beneath it as cut", "half a plane of S, with S at 0.33 Å and Al at 0.96 Å beneath it as cut"]}, "method": {"name": "r²SCAN on a slab", "program": "dft"}, "notes": ["The cut leaves half of one plane on each side, and a face that ends in a whole plane can have very different values.", "The cut breaks 5.2 Na–S (2.89 to 2.90 Å), 3.1 Al–S (2.46 to 2.47 Å) and 1.0 P–S (2.02 Å) bonds per nm², for the two new faces together.", "The slab's two sides differ, so its energy and stress are their means, and any pair of numbers is in the order of the terminations.", "The slab is bare and stoichiometric. A learned potential (PET-OMat) chose its cut.", "The remaining notes are on the crystal's structure and ground state.", "The gap in r²SCAN is typically 20 to 30% too narrow, by our tests."], "caution": "Some of these results are doubtful; see the notes after them.", "structure": {"cell": {"a": 8.198, "b": 11.026, "c": 20.862}, "sites": [["Na", "8a", 0, 0, 0], ["Al", "8a", 0, 0, 0.3361], ["P", "16b", 0.1102, 0.4409, 0.6758], ["S", "16b", 0.0038, 0.2786, 0.8487], ["S", "16b", 0.03, 0.2392, 0.5099], ["S", "16b", 0.034, 0.267, 0.668]], "relaxed_in": "r²SCAN", "starting_structure": "a calculated one from the Materials Project", "slab": {"atoms": 100, "thickness_A": 24.4, "surface_cell": {"a": 8.2, "b": 11.8, "gamma": 90.0}}}, "values": {"mean_surface_energy_J_per_m2": null, "ionisation_energy_eV": null, "electron_affinity_eV": null}, "ground_state": {"method": "r²SCAN", "program": "dft", "energy_above_hull_meV_per_atom": 0, "magnetic_order": "none"}, "notes_on_the_results": {"notes": ["As cut, the slab has an electric field inside, from a polar cut or from charge that passes between its sides, and it wasn't relaxed. Another termination of this face needn't have one. Such a field tilts a slab's levels, and makes its energy depend on its thickness. So its figures are unreliable, and none is given as a value."], "on_the_method": {"known_error": "None applies, since it gives no value."}}, "run_times": {"this_property": ["The learned potential PET-OMat, first guess at the structure, which DFT may not use (20 atoms): 15 s on 4 vCPUs (AMD EPYC).", "The learned potential PET-OMat, screening and relaxations of candidate slabs, 4 runs (at most 128 atoms): from 2.0 min (1 face) to 9.2 min (14 faces) on 16 vCPUs, summing to 17 min.", "r²SCAN relaxation in a fixed cell (80 atoms, 3 k-points, cell with vacuum, 7 steps): 58 s on 16 vCPUs (AMD EPYC).", "r²SCAN single point, 3 runs: from 10 s (20 atoms, 24 k-points) to 68 s (80 atoms, 3 k-points, cell with vacuum) on 4 vCPUs, summing to 94 s.", "r²SCAN relaxation in a fixed cell, 2 runs (cell with vacuum): 64 s (60 atoms, 4 k-points, 8 steps) and 2.7 min (120 atoms, 3 k-points, 9 steps) on 16 vCPUs (Intel Xeon).", "r²SCAN single point, 11 runs: from 21 s (80 atoms, 2 k-points, cell with vacuum) to 5.2 min (100 atoms, 35 k-points, cell with vacuum) on 16 vCPUs, summing to 20 min.", "r²SCAN single point, 2 runs (20 atoms): 18 s (24 k-points) and 26 s (30 k-points) on 4 vCPUs (Intel Xeon).", "r²SCAN single point with band energies (120 atoms, 3 k-points, bands at 10 k-points, cell with vacuum): 3.5 min on 16 vCPUs (Intel Xeon).", "r²SCAN single point with band energies, 2 runs (20 atoms, bands at 1 k-point): 15 s (15 k-points) and 19 s (3×3×3 k-mesh) on 4 vCPUs (Intel Xeon).", "HSE06 single point with band energies (20 atoms, 15 k-points, bands at 3 k-points): 26 s on 16 vCPUs (Intel Xeon).", "HSE06 single point (80 atoms, 2 k-points, cell with vacuum): 93 s on 16 vCPUs (Intel Xeon).", "Together these used 13 vCPU-hours.", "These runs were for 5 cuts of its faces together."]}}